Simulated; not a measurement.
{"formula": "BaZnCo2F8", "space_group": "P-1", "property": "relaxed structure and formation energy", "method": {"name": "r²SCAN+U (U = 2.3 eV on Co)", "program": "dft", "known_error": "On oxides and halides with a U in our tests, it missed measured formation enthalpies by 0.03 eV per atom and volumes by 1% on average. Its competing phases and elements may have used any of our builds. Put on one zero, their energies agreed within 0.13 meV per atom in nine of ten, but about one magnetic run in fifty ended in another state."}, "notes": ["A learned potential took the relaxation's first steps, and DFT finished it. No distortion of lower symmetry was looked for, except any that an order of spins or orbitals brings, so the crystal may be unstable against one.", "The hull is built from a list of measured and predicted phases of these elements, in the same method. Most of those were relaxed by a learned potential and then loosely by DFT, which in a few left the potential's cell as it was.", "The energies of the metals with a U, and of O₂, F₂ and Cl₂, each have a shift that is fitted to measured formation enthalpies.", "In our tests on fluorides of Cr and Co, the method favoured the metal's higher valence by about 0.2 eV per metal atom, which bears on the energy above the hull.", "A label such as F1 counts that element's sites, in the structure's order.", "The formation energy is relative to bcc Ba, hcp Zn, Co's fitted energy and F₂'s fitted energy.", "Our list of phases has no other structure of this formula, so none was compared.", "Its gap is called direct or indirect in the zone of the magnetic cell, which is twice as large as the crystal's primitive cell and folds its bands.", "In our tests on five chlorides and bromides, the gap in r²SCAN with a U was up to 1.5 eV too narrow. We have tested no fluoride, whose gap may be several eV too narrow.", "r²SCAN+U can choose the wrong magnetic order, or give one to a crystal that really has none."], "caution": "Some of these results are doubtful; see the notes after them.", "values": {"formation_energy_eV_per_atom": -2.792, "energy_above_hull_meV_per_atom": 105, "band_gap_eV": 3.73, "gap_is_direct": true, "least_direct_gap_eV": 3.73, "density_g_per_cm3": 4.58, "volume_Å3_per_atom": 14.27, "magnetic_order": "antiferromagnetic", "kind_of_order_is_decided_in_this_method": true, "net_moment_μB_per_formula_unit": 0.0, "dimensions_of_bonding": 3, "is_polar": false, "nearest_neighbours_Å": {"Co–F": 1.94, "Zn–F": 2.0, "Ba–F": 2.57}, "neighbours": {"Ba": "8 F at 2.57 to 2.75 Å", "Zn": "6 F (2 at 2.00, 2 at 2.08 and 2 at 2.09 Å) [ZnF₆ octahedron, angles 81 to 99°]", "Co": "5 F at 1.94 to 2.05 Å [distorted CoF₅ square pyramid]", "F1 and F2": "1 Zn at 2.00 to 2.08 Å, 1 Co at 1.96 to 2.03 Å (Zn–F–Co 121 to 130°) and 1 Ba at 2.68 to 2.71 Å", "F3": "2 Co at 2.03 and 2.05 Å and 1 Zn at 2.09 Å", "F4": "1 Co at 1.94 Å and 2 Ba at 2.57 and 2.75 Å"}, "shortest_distances_of_other_pairs_Å": {"Co–Co": 3.01, "Zn–Co": 3.51, "Ba–Co": 3.81, "Ba–Zn": 3.89}, "lowest_mixture_of_other_formulas": [{"formula": "Ba2Co3F10", "space_group": "C2/m", "share_of_atoms": 0.446, "formation_energy_eV_per_atom": -3.114, "structure_is_from": "Alexandria"}, {"formula": "Ba2Zn7F18", "space_group": "P-1", "share_of_atoms": 0.321, "formation_energy_eV_per_atom": -2.982, "structure_is_from": "the Materials Project"}, {"formula": "CoF2", "space_group": "P4_2/mnm", "share_of_atoms": 0.232, "formation_energy_eV_per_atom": -2.363, "structure_is_from": "the Materials Project"}], "energy_above_that_mixture_meV_per_atom": 105}, "structure": {"cell": {"a": 4.456, "b": 4.973, "c": 7.77, "alpha": 94.18, "beta": 92.9, "gamma": 93.1}, "sites": [["Ba", "1a", 0, 0, 0], ["Zn", "1b", 0, 0, 0.5], ["Co", "2i", 0.48, 0.5321, 0.6933], ["F", "2i", 0.1342, 0.2361, 0.3175], ["F", "2i", 0.1784, 0.2363, 0.7163], ["F", "2i", 0.3435, 0.7302, 0.4861], ["F", "2i", 0.4532, 0.7283, 0.9169]], "relaxed_in": "r²SCAN+U (U = 2.3 eV on Co)", "before_relaxation": {"source": "a calculated one from the Alexandria database", "space_group": "P-1", "cell": {"a": 4.577, "b": 5.078, "c": 7.857, "alpha": 95.12, "beta": 91.52, "gamma": 94.04}, "sites": [["Ba", "1a", 0, 0, 0], ["Zn", "1b", 0, 0, 0.5], ["Co", "2i", 0.4796, 0.5325, 0.6921], ["F", "2i", 0.1488, 0.2237, 0.3169], ["F", "2i", 0.1772, 0.2408, 0.7171], ["F", "2i", 0.3371, 0.7218, 0.4876], ["F", "2i", 0.4423, 0.7252, 0.9164]]}}, "notes_on_the_results": {"notes": ["Through its 8 F, Ba shares edges with 2 Ba, 2 Zn and 2 Co, and corners with 4 Co. Through its 6 F, Zn shares edges with 2 Ba, and corners with 8 Co. Through its 5 F, Co shares edges with 1 Ba and 1 Co, and corners with 2 Ba and 4 Zn.", "Occupations of the d shells' natural orbitals, out of 1 for each spin, with U = 2.3 eV on Co: Co, majority 1.00 × 4, 0.99 and minority 1.00, 0.99, 0.11, 0.06, 0.04.", "The electrons with a U may settle in several states, and this is the lowest that a search found in this cell."]}, "run_times": {"relaxation_and_ground_state": ["The learned potential PET-OMat, first guess at the structure, which DFT may not use (12 atoms): 11 s on 4 vCPUs (AMD EPYC).", "r²SCAN+U single point, 9 runs: from 10 s (12 atoms, 60 k-points, light settings) to 30 s (12 atoms, 60 k-points, spin-polarised) on 4 vCPUs (AMD EPYC), summing to 3.3 min.", "r²SCAN+U single point, 17 runs (spin-polarised): from 8 s (24 atoms, 32 k-points, light settings) to 44 s (24 atoms, 120 k-points) on 16 vCPUs (AMD EPYC), summing to 4.6 min.", "r²SCAN+U search for the lowest filling of the orbitals, 2 runs (spin-polarised, light settings): 35 s (24 atoms, 12 k-points) and 67 s (12 atoms, 18 k-points) on 4 vCPUs (AMD EPYC).", "r²SCAN+U relaxation (12 atoms, 60 k-points, spin-polarised, 6 steps): 16 s on 16 vCPUs (AMD EPYC).", "r²SCAN+U single point with band energies, 2 runs (24 atoms, 120 k-points, spin-polarised): 29 s (bands at 7 k-points) and 54 s (bands at 136 k-points) on 16 vCPUs (AMD EPYC).", "Together these used 2.0 vCPU-hours."]}}